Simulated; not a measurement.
{"formula": "Nb2Se3", "space_group": "C2/m", "property": "electric field gradients and quadrupole couplings", "method": {"name": "r²SCAN+rVV10", "program": "dft", "known_error": "In our tests on 74 crystals, 83 quadrupole couplings of various elements lay typically 10% from the measured ones, and within 25% four times in five, though small ones can be far off."}, "notes": ["The gradients are for atoms at rest. Vzz is the tensor's principal value of largest size. A coupling is the size of eQVzz/h, for the isotope's tabulated quadrupole moment Q (Stone, IAEA, INDC(NDS)-0833, 2021). A site's number counts its element's sites in the structure's order."], "caution": "Some of these results are doubtful; see the notes after them.", "structure": {"cell": {"a": 13.403, "b": 3.352, "c": 11.928, "beta": 123.01}, "sites": [["Nb", "4i", 0.0864, 0, 0.1396], ["Nb", "4i", 0.2507, 0, 0.6058], ["Se", "4i", 0.0828, 0, 0.3527], ["Se", "4i", 0.3183, 0, 0.2869], ["Se", "4i", 0.3967, 0, 0.0273]], "relaxed_in": "r²SCAN+rVV10", "starting_structure": "a calculated one from the Alexandria database"}, "values": {"sites": {"Nb1": {"Vzz_1e21_V_per_m2": -7.41, "asymmetry": 0.56, "Vzz_axis": "towards a neighbouring Nb", "isotope": "93Nb", "quadrupole_coupling_size_MHz": 57.4, "highest_NQR_line_MHz": 9.32}, "Nb2": {"Vzz_1e21_V_per_m2": -8.13, "asymmetry": 0.37, "Vzz_axis": "at 50° to its shortest bond (to Se)", "isotope": "93Nb", "quadrupole_coupling_size_MHz": 62.9, "highest_NQR_line_MHz": 10.4}, "Se1": {"Vzz_1e21_V_per_m2": 4.96, "asymmetry": 0.98}, "Se2": {"Vzz_1e21_V_per_m2": -4.0, "asymmetry": 1.0}, "Se3": {"Vzz_1e21_V_per_m2": -8.74, "asymmetry": 0.59}}}, "ground_state": {"method": "r²SCAN+rVV10", "program": "dft", "energy_above_hull_meV_per_atom": 91, "magnetic_order": "none"}, "notes_on_the_results": {"notes": ["By Löwdin's projections, Nb1's d orbitals hold 4.18 electrons, and dxy + dx²−y² − (dxz + dyz)/2 − dz² is −0.15, with z along the axis of Vzz; Nb2's d orbitals hold 4.21 electrons, and dxy + dx²−y² − (dxz + dyz)/2 − dz² is −0.17, with z along the axis of Vzz. These counts move charge from anions to cations, so they compare only between sites with like neighbours, and to about 0.03 electron. A positive imbalance makes Vzz more positive, but uneven p orbitals, which aren't counted, often outweigh it.", "At Se1, Se2 and Se3, a coarser mesh of k-points may change the gradient by up to a quarter, or by 0.04 × 10²¹ V/m² where it is small.", "Where the asymmetry is near 1, Vzz's sign and axis say little.", "The remaining notes are on the crystal's structure and ground state.", "Another structure of this formula, a measured one (COD 2107255) in space group P2_1/m, lies 62 meV per atom below the crystal."]}, "run_times": {"this_property": ["r²SCAN+rVV10 single point with electric field gradients, 2 runs (10 atoms): 24 s (900 k-points) and 45 s (1,920 k-points) on 16 vCPUs (AMD EPYC).", "r²SCAN+rVV10 single point (10 atoms, 432 k-points): 21 s on 16 vCPUs (AMD EPYC).", "Together these used 24 vCPU-minutes."]}}